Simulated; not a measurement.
{"formula": "BaVS3", "space_group": "Cc", "property": "relaxed structure and formation energy", "method": {"name": "r²SCAN", "program": "dft", "known_error": "On compounds other than oxides and halides in our tests, it missed measured formation enthalpies by 0.06 eV per atom and volumes by 1.6% on average. Its competing phases and elements may have used any of our builds. Put on one zero, their energies agreed within 0.13 meV per atom in nine of ten, but about one magnetic run in fifty ended in another state."}, "notes": ["The hull is built from a list of measured and predicted phases of these elements, in the same method. Most of those were relaxed by a learned potential and then loosely by DFT, which in a few left the potential's cell as it was.", "In our tests the cohesive energies of 22 transition metals missed by 0.4 eV per atom on average, and a compound carries its elements' errors in proportion.", "A label such as S1 counts that element's sites, in the structure's order.", "The formation energy is relative to bcc Ba, bcc V and orthorhombic S₈.", "r²SCAN can choose the wrong magnetic order, or give one to a crystal that really has none."], "caution": "Some of these results are doubtful; see the notes after them.", "structure": {"cell": {"a": 6.882, "b": 11.82, "c": 5.922, "beta": 99.84}, "sites": [["Ba", "4a", 0, 0.1703, 0], ["V", "4a", 0.0161, 0.457, 0.6855], ["S", "4a", 0.017, 0.2975, 0.5146], ["S", "4a", 0.2461, 0.4381, 0.0302], ["S", "4a", 0.2834, 0.0593, 0.4337]], "relaxed_in": "r²SCAN", "before_relaxation": {"source": "a calculated one from the Open Quantum Materials Database", "space_group": "Cc", "cell": {"a": 6.849, "b": 11.615, "c": 5.698, "beta": 94.97}, "sites": [["Ba", "4a", 0, 0.1665, 0], ["V", "4a", 0.0031, 0.4727, 0.7255], ["S", "4a", 0.0024, 0.3228, 0.4951], ["S", "4a", 0.24, 0.4232, 0.0286], ["S", "4a", 0.2629, 0.075, 0.478]]}}, "values": {"formation_energy_eV_per_atom": -1.669, "energy_above_hull_meV_per_atom": 6, "cohesive_energy_eV_per_atom": 4.78, "band_gap_eV": 0.73, "gap_is_direct": true, "least_direct_gap_eV": 0.73, "density_g_per_cm3": 3.98, "volume_Å3_per_atom": 23.73, "magnetic_order": "ferromagnetic", "kind_of_order_is_decided_in_this_method": false, "net_moment_μB_per_formula_unit": 1.0, "dimensions_of_bonding": 3, "is_polar": true, "nearest_neighbours_Å": {"V–S": 2.14, "Ba–S": 3.23}, "neighbours": {"Ba": "10 S at 3.23 to 3.58 Å [1 more S at 4.05 Å]", "V": "5 S at 2.14 to 2.37 Å [VS₅ square pyramid]", "S1": "1 V at 2.14 Å and 4 Ba at 3.26 to 3.57 Å", "S2": "2 V at 2.32 and 2.37 Å (84° apart) and 3 Ba (1 at 3.27, 1 at 3.28 and 1 at 3.58 Å)", "S3": "2 V at 2.33 and 2.36 Å (84° apart) and 3 Ba (1 at 3.23, 1 at 3.40 and 1 at 3.52 Å)"}, "shortest_distances_of_other_pairs_Å": {"V–V": 3.13, "Ba–V": 3.84}, "lowest_mixture_of_other_formulas": [{"formula": "Ba3V2S7", "space_group": "P6_3", "share_of_atoms": 0.48, "formation_energy_eV_per_atom": -1.826, "structure_is_by_analogy": true}, {"formula": "Ba3V2S8", "space_group": "R-3m", "share_of_atoms": 0.347, "formation_energy_eV_per_atom": -1.705, "structure_is_from": "OQMD"}, {"formula": "V5S8", "space_group": "C2/m", "share_of_atoms": 0.173, "formation_energy_eV_per_atom": -1.2, "structure_is_from": "the Materials Project"}], "energy_above_that_mixture_meV_per_atom": 6}, "measured": ["Measured on BaVS3 (hexagonal, P63/mmc): density 4.28 g/cm³ (X-ray diffraction).", "Measured on BaVS3 (P63/mmc): volume 22.06 Å³/atom (diffraction)."], "notes_on_the_results": {"notes": ["DFT reaches this structure both by itself and after a learned potential has taken the relaxation's first steps. No distortion of lower symmetry was looked for, except any that an order of spins or orbitals brings, so the crystal may be unstable against one.", "Another state ties with parallel spins, which are shown by convention.", "Through its 10 S, Ba shares faces with 2 Ba and 2 V, edges with 4 Ba and 3 V, and corners with 8 Ba and 4 V. Through its 5 S, V shares faces with 2 Ba, edges with 3 Ba and 2 V, and corners with 4 Ba.", "Another structure of this formula, one from the Materials Project in space group Cmc2_1, lies 9 meV per atom above the crystal.", "The magnetic order is undecided, since the lowest states are too close to rank with confidence.", "The gap depends on the order: in r²SCAN and on the same k-points, another state, with opposed spins and no net moment, has a gap that is 0.11 eV wider.", "The band gap is direct, at Γ. Both edges of the gap belong to the majority spin.", "Without a U, the gap in r²SCAN of a compound with moments on an open d shell can be several times too narrow."]}, "run_times": {"relaxation_and_ground_state": ["The learned potential PET-OMat, first guess at the structure, which DFT may not use (10 atoms): 11 s on 4 vCPUs (AMD EPYC).", "r²SCAN single point, 6 runs (10 atoms): from 13 s (80 k-points, light settings) to 27 s (90 k-points, spin-polarised, light settings) on 4 vCPUs (AMD EPYC), summing to 1.9 min.", "r²SCAN single point, 13 runs (spin-polarised): from 9 s (20 atoms, 40 k-points, light settings) to 24 s (20 atoms, 96 k-points) on 16 vCPUs (AMD EPYC), summing to 3.2 min.", "r²SCAN relaxation, 4 runs (10 atoms, spin-polarised): from 9 s (40 k-points, 2 steps) to 52 s (192 k-points, 12 steps) on 16 vCPUs (AMD EPYC), summing to 90 s.", "r²SCAN single point with band energies, 2 runs (10 atoms, 192 k-points, spin-polarised): 17 s (bands at 5 k-points) and 38 s (bands at 178 k-points) on 16 vCPUs (AMD EPYC).", "Together these used 98 vCPU-minutes."]}}